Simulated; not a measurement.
{"series": "Ions by the loss of SMe from M(SMe)4, in the gas", "what_changes": "the central atom, M", "about": "These values are gathered from the members' own records, and the series may have further members that aren't given here. A pair of members is compared in the methods that have both. The methods disagree on it if two put it in opposite orders, each by more than any stated margin, and it's otherwise too close to tell if one is within that margin. Signs are counted likewise. A percentage is null where the mean size is within the margin. Agreement between methods doesn't show that they're right.", "quantities": [{"quantity": "the threshold at 0 K of dissociative attachment, with the electron on what is lost, in eV", "methods_and_checks": ["A threshold is the least energy that an electron has to bring for the parts at rest, with no barrier or resonance calculated, and a negative one means that the step gives out energy. Single points in PySCF, in a triple-zeta basis with diffuse functions (quadruple zeta for CCSD(T)), on ωB97X-D3(BJ) structures, with a shared spin–orbit shift and, unless the value is vertical, zero-point energy. A member may never have been made. Each ion has the lowest form that any start reached. Other isomers weren't searched for, and may lie lower. Thresholds of attachment aren't checked against measurements."], "members": [{"member": "e⁻ + Ti(SMe)4 → Ti(SMe)3 + SMe⁻", "note": "Ti(SMe)3 has 1 further Ti–H contact at a bonding distance (2.12 Å).", "ωB97M-V": 0.95, "PBE0-D3(BJ)": 1.24, "r²SCAN-D4": 1.45, "B2GP-PLYP-D3(BJ)": 1.67}, {"member": "e⁻ + Zr(SMe)4 → Zr(SMe)3 + SMe⁻", "ωB97M-V": 1.84, "PBE0-D3(BJ)": 1.93, "r²SCAN-D4": 1.87, "B2GP-PLYP-D3(BJ)": 2.09}, {"member": "e⁻ + Hf(SMe)4 → Hf(SMe)3 + SMe⁻", "ωB97M-V": 2.2, "PBE0-D3(BJ)": 2.25, "r²SCAN-D4": 2.19, "B2GP-PLYP-D3(BJ)": 2.41}, {"member": "e⁻ + V(SMe)4 → V(SMe)3 + SMe⁻", "note": "V(SMe)3 has 2 further V–H contacts at a bonding distance (2.01, 2.02 Å). ωB97M-V lies 0.37 eV outside the other functionals' range for this value, so the main value is unsure. In smaller compounds of transition metals where it did so, CCSD(T) usually lay towards the others.", "ωB97M-V": 0.53, "PBE0-D3(BJ)": 0.9, "r²SCAN-D4": 1.2, "B2GP-PLYP-D3(BJ)": 1.48}, {"member": "e⁻ + Ge(SMe)4 → Ge(SMe)3 + SMe⁻", "ωB97M-V": 1.3, "PBE0-D3(BJ)": 1.34, "r²SCAN-D4": 1.21, "B2GP-PLYP-D3(BJ)": 1.41}, {"member": "e⁻ + Sn(SMe)4 → Sn(SMe)3 + SMe⁻", "ωB97M-V": 1.02, "PBE0-D3(BJ)": 1.03, "r²SCAN-D4": 0.9, "B2GP-PLYP-D3(BJ)": 1.08}], "agreement": {"margin": 0.05, "all methods": {"on_each_member's_sign": {"agree": 6, "disagree": 0}, "on_each_pair's_order": {"agree": 11, "disagree": 4}}, "PBE0-D3(BJ) against ωB97M-V": {"on_each_member's_sign": {"agree": 6, "disagree": 0}, "on_each_pair's_order": {"agree": 14, "disagree": 1}, "mean_difference": 0.142, "mean_absolute_difference_as_percent_of_the_mean_size": 10.8, "mean_absolute_difference_in_changes_between_members_as_percent_of_their_mean_size": 22.9}, "r²SCAN-D4 against ωB97M-V": {"on_each_member's_sign": {"agree": 6, "disagree": 0}, "on_each_pair's_order": {"agree": 11, "disagree": 3, "too_close_to_tell": 1}, "mean_difference": 0.163, "mean_absolute_difference_as_percent_of_the_mean_size": 18.1, "mean_absolute_difference_in_changes_between_members_as_percent_of_their_mean_size": 51.0}, "B2GP-PLYP-D3(BJ) against ωB97M-V": {"on_each_member's_sign": {"agree": 6, "disagree": 0}, "on_each_pair's_order": {"agree": 11, "disagree": 4}, "mean_difference": 0.383, "mean_absolute_difference_as_percent_of_the_mean_size": 29.3, "mean_absolute_difference_in_changes_between_members_as_percent_of_their_mean_size": 55.9}}}, {"quantity": "the threshold at 0 K of dissociative ionisation, in eV", "methods_and_checks": ["A threshold is the least energy that an electron has to bring for the parts at rest, with no barrier or resonance calculated, and a negative one means that the step gives out energy. Single points in PySCF, in a triple-zeta basis with diffuse functions (quadruple zeta for CCSD(T)), on ωB97X-D3(BJ) structures, with a shared spin–orbit shift and, unless the value is vertical, zero-point energy. A member may never have been made. Each ion has the lowest form that any start reached. Other isomers weren't searched for, and may lie lower. The check that follows covers only the members that are marked as within it. On 16 measured thresholds of dissociative ionisation (of halomethanes, three hydrides and three carbonyls), ωB97M-V is off by a mean of 0.25 eV (2.1%), which passes the limit of 3% that was set beforehand, as do its trends."], "members": [{"member": "e⁻ + Ti(SMe)4 → Ti(SMe)3⁺ + SMe + 2 e⁻", "ωB97M-V": 9.88, "PBE0-D3(BJ)": 9.87, "r²SCAN-D4": 9.84, "B2GP-PLYP-D3(BJ)": 9.94}, {"member": "e⁻ + Zr(SMe)4 → Zr(SMe)3⁺ (rearranged) + SMe + 2 e⁻", "note": "Zr(SMe)3⁺ has 2 new Zr–H contacts at a bonding distance (2.16, 2.26 Å) and 1 new Zr–C contact at a bonding distance (2.60 Å). So this value isn't comparable with an intact ion's.", "ωB97M-V": 9.94, "PBE0-D3(BJ)": 9.85, "r²SCAN-D4": 9.82, "B2GP-PLYP-D3(BJ)": 10.0}, {"member": "e⁻ + Hf(SMe)4 → Hf(SMe)3⁺ (rearranged) + SMe + 2 e⁻", "note": "Hf(SMe)3⁺ has 1 new Hf–C contact at a bonding distance (2.62 Å) and 1 new Hf–H contact at a bonding distance (2.23 Å). So this value isn't comparable with an intact ion's.", "ωB97M-V": 10.16, "PBE0-D3(BJ)": 10.13, "r²SCAN-D4": 10.06, "B2GP-PLYP-D3(BJ)": 10.24}, {"member": "e⁻ + V(SMe)4 → V(SMe)3⁺ + SMe + 2 e⁻", "note": "In the reference determinant of B2GP-PLYP-D3(BJ), V(SMe)3⁺ is a mixture of spins (⟨S²⟩ is 1.16, against 0.75 for a pure doublet), which makes B2GP-PLYP-D3(BJ) less sure.", "ωB97M-V": 9.79, "PBE0-D3(BJ)": 9.83, "r²SCAN-D4": 9.82, "B2GP-PLYP-D3(BJ)": 10.19}, {"member": "e⁻ + Ge(SMe)4 → Ge(SMe)3⁺ + SMe + 2 e⁻", "ωB97M-V": 9.36, "PBE0-D3(BJ)": 9.3, "r²SCAN-D4": 9.19, "B2GP-PLYP-D3(BJ)": 9.33}, {"member": "e⁻ + Sn(SMe)4 → Sn(SMe)3⁺ + SMe + 2 e⁻", "ωB97M-V": 9.37, "PBE0-D3(BJ)": 9.26, "r²SCAN-D4": 9.17, "B2GP-PLYP-D3(BJ)": 9.3}], "agreement": {"margin": 0.05, "all methods": {"on_each_member's_sign": {"agree": 6, "disagree": 0}, "on_each_pair's_order": {"agree": 10, "disagree": 2, "too_close_to_tell": 3}}, "PBE0-D3(BJ) against ωB97M-V": {"on_each_member's_sign": {"agree": 6, "disagree": 0}, "on_each_pair's_order": {"agree": 11, "disagree": 0, "too_close_to_tell": 4}, "mean_difference": -0.0433, "mean_absolute_difference_as_percent_of_the_mean_size": 0.6, "mean_absolute_difference_in_changes_between_members_as_percent_of_their_mean_size": 17.6}, "r²SCAN-D4 against ωB97M-V": {"on_each_member's_sign": {"agree": 6, "disagree": 0}, "on_each_pair's_order": {"agree": 11, "disagree": 0, "too_close_to_tell": 4}, "mean_difference": -0.1, "mean_absolute_difference_as_percent_of_the_mean_size": 1.1, "mean_absolute_difference_in_changes_between_members_as_percent_of_their_mean_size": 26.9}, "B2GP-PLYP-D3(BJ) against ωB97M-V": {"on_each_member's_sign": {"agree": 6, "disagree": 0}, "on_each_pair's_order": {"agree": 11, "disagree": 2, "too_close_to_tell": 2}, "mean_difference": 0.0833, "mean_absolute_difference_as_percent_of_the_mean_size": 1.2, "mean_absolute_difference_in_changes_between_members_as_percent_of_their_mean_size": 46.2}}}, {"quantity": "the threshold at 0 K of dissociative attachment, with the electron on what remains, in eV", "methods_and_checks": ["A threshold is the least energy that an electron has to bring for the parts at rest, with no barrier or resonance calculated, and a negative one means that the step gives out energy. Single points in PySCF, in a triple-zeta basis with diffuse functions (quadruple zeta for CCSD(T)), on ωB97X-D3(BJ) structures, with a shared spin–orbit shift and, unless the value is vertical, zero-point energy. A member may never have been made. Each ion has the lowest form that any start reached. Other isomers weren't searched for, and may lie lower. Thresholds of attachment aren't checked against measurements."], "members": [{"member": "e⁻ + Ti(SMe)4 → Ti(SMe)3⁻ + SMe", "note": "ωB97M-V lies 0.37 eV outside the other functionals' range for this value, so the main value is unsure. In smaller compounds of transition metals where it did so, CCSD(T) usually lay towards the others.", "ωB97M-V": 1.21, "PBE0-D3(BJ)": 1.57, "r²SCAN-D4": 1.92, "B2GP-PLYP-D3(BJ)": 2.14}, {"member": "e⁻ + Zr(SMe)4 → Zr(SMe)3⁻ + SMe", "ωB97M-V": 2.64, "PBE0-D3(BJ)": 2.63, "r²SCAN-D4": 2.6, "B2GP-PLYP-D3(BJ)": 2.94}, {"member": "e⁻ + Hf(SMe)4 → Hf(SMe)3⁻ + SMe", "note": "The methods disagree on the spin of Hf(SMe)3⁻: the triplet is lower in PBE0-D3(BJ) and r²SCAN-D4, by up to 0.06 eV. The relaxed Hf(SMe)3⁻ is taken as the singlet in every method.", "ωB97M-V": 3.24, "PBE0-D3(BJ)": 3.28, "r²SCAN-D4": 3.24, "B2GP-PLYP-D3(BJ)": 3.39}, {"member": "e⁻ + V(SMe)4 → V(SMe)3⁻ (rearranged) + SMe", "note": "V(SMe)3⁻ has 2 stretched or broken V–H bonds (3.06, 3.07 Å). So this value isn't comparable with an intact ion's. ωB97M-V lies 0.41 eV outside the other functionals' range for this value, so the main value is unsure. In smaller compounds of transition metals where it did so, CCSD(T) usually lay towards the others.", "ωB97M-V": 0.32, "PBE0-D3(BJ)": 0.73, "r²SCAN-D4": 1.28, "B2GP-PLYP-D3(BJ)": 1.45}, {"member": "e⁻ + Ge(SMe)4 → Ge(SMe)3⁻ + SMe", "ωB97M-V": 0.42, "PBE0-D3(BJ)": 0.51, "r²SCAN-D4": 0.41, "B2GP-PLYP-D3(BJ)": 0.53}, {"member": "e⁻ + Sn(SMe)4 → Sn(SMe)3⁻ + SMe", "ωB97M-V": -0.11, "PBE0-D3(BJ)": -0.07, "r²SCAN-D4": -0.17, "B2GP-PLYP-D3(BJ)": -0.12}], "agreement": {"margin": 0.05, "all methods": {"on_each_member's_sign": {"agree": 6, "disagree": 0}, "on_each_pair's_order": {"agree": 14, "disagree": 1}}, "PBE0-D3(BJ) against ωB97M-V": {"on_each_member's_sign": {"agree": 6, "disagree": 0}, "on_each_pair's_order": {"agree": 14, "disagree": 1}, "mean_difference": 0.155, "mean_absolute_difference_as_percent_of_the_mean_size": 12.0, "mean_absolute_difference_in_changes_between_members_as_percent_of_their_mean_size": 12.7}, "r²SCAN-D4 against ωB97M-V": {"on_each_member's_sign": {"agree": 6, "disagree": 0}, "on_each_pair's_order": {"agree": 14, "disagree": 1}, "mean_difference": 0.26, "mean_absolute_difference_as_percent_of_the_mean_size": 22.4, "mean_absolute_difference_in_changes_between_members_as_percent_of_their_mean_size": 30.0}, "B2GP-PLYP-D3(BJ) against ωB97M-V": {"on_each_member's_sign": {"agree": 6, "disagree": 0}, "on_each_pair's_order": {"agree": 14, "disagree": 1}, "mean_difference": 0.435, "mean_absolute_difference_as_percent_of_the_mean_size": 33.1, "mean_absolute_difference_in_changes_between_members_as_percent_of_their_mean_size": 33.9}}}]}